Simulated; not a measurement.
{"formula": "Ni9AlGe2", "space_group": "P4/mmm", "property": "optical response and colour of a metal", "method": {"name": "r²SCAN", "program": "dft", "known_error": "In our tests on 21 metals, its reflectance near 633 nm missed the measured one by 4 percentage points in the median, but by 19 to 28 in copper, TiN and AuAl₂, and in an earlier test by 38 in VN."}, "notes": ["The spectrum is that of independent particles, without local fields or spin–orbit coupling. The free electrons' damping isn't calculated, but taken as 0.1 eV. The transitions between bands are smeared by 0.1 eV, and their lifetimes, which would smooth peaks and dips, are left out.", "A reflectance is a flat surface's at normal incidence, and the colour is that of its mirror reflection in daylight. They and ε are means over polarisations. The film is free-standing and has that mean ε, and the sunlight is AM1.5G. The sphere is far smaller than the wavelength, and a value for a range is a mean over photon energy.", "These are the figures of the magnetic order that is given, and can change much with that order. The plasma energy and colour can be far off if the moments are false.", "The lowest plasmon is taken as the first energy at which ε₁ rises through zero with an ε₂ under 2, or under 5 if that zero is sharp. The strongest peak of energy loss can lie far higher. Over 8 eV ε₁ often grazes zero, so the plasmon can be many eV wide, and another zero could have counted. Its energy hasn't been tested against measurement."], "caution": "The crystal's structure or ground state is in some doubt; see the notes after the results.", "values": {"unscreened_plasma_energy_of_free_electrons_eV": 2.1, "least_unscreened_plasma_energy_over_polarisations_eV": 1.79, "polarisation_of_plasmon_and_onset": "across c", "lowest_plasmon_eV": 18.93, "interband_onset_eV": null, "reflectance_percent": {"450 nm": 61, "550 nm": 69, "633 nm": 69, "650 nm": 69}, "permittivity_at_633_nm": {"ε1": -14, "ε2": 28}, "interband_ε2": {"0.5 eV": 29, "0.75 eV": 63, "1 eV": 80, "1.25 eV": 71, "1.5 eV": 52, "2 eV": 27, "3 eV": 9.1, "5 eV": 8.1}, "plasmonic_quality_−ε1/ε2_at_633_nm": 0.49, "colour_CIELAB": {"L*": 86, "a*": -2, "b*": 6, "C*": 6}, "sunlight_absorbed_by_an_opaque_piece_percent": 33, "daylight_through_a_10_nm_film_percent": 18, "width_of_hyperbolic_range_eV": 0.0, "absorption_of_a_small_sphere_in_water_um2_per_um3": {"400 to 700 nm": 17, "700 to 1350 nm": 2.5}, "mean_interband_ε2_from_800_to_2500_nm": 63}, "structure": {"cell": {"a": 3.529, "c": 10.603}, "sites": [["Ni", "1a", 0, 0, 0], ["Ni", "2e", 0, 0.5, 0.5], ["Ni", "2g", 0, 0, 0.3341], ["Ni", "4i", 0, 0.5, 0.1664], ["Al", "1c", 0.5, 0.5, 0], ["Ge", "2h", 0.5, 0.5, 0.3319]], "relaxed_in": "r²SCAN", "starting_structure": "a calculated one from the Alexandria database"}, "ground_state": {"method": "r²SCAN", "program": "dft", "energy_above_hull_meV_per_atom": 0, "magnetic_order": "ferromagnetic", "kind_of_order_is_decided_in_this_method": false}, "notes_on_the_results": {"notes": ["The free electrons' plasma energy is 2.10 eV (2.2 across c and 1.8 along c). The plasmon is given for light polarised across c, where the crystal conducts best. That polarisation's ε₁ first rises through zero at 0.28 eV, but with an ε₂ of 46 that is too damped to count as a plasmon. The lowest zero that is sharp, or has little loss, is the plasmon at 18.93 eV.", "Up to 8 eV, the mean ε₂ of the transitions between bands has local peaks of 80 at 1.0 eV and 8.8 at 5.3 eV. For light polarised across c, the ε₂ of the transitions between bands is already over 1 at 0.3 eV, the lowest energy that is looked at, so no onset is given. A clear window, in which it stays under 1 just above the plasmon, is looked for only where the plasmon lies under 5 eV.", "Between 0.5 and 5 eV, a small sphere of it in water absorbs with its most prominent peak at 3.62 eV, where its cross-section for each volume is 50 μm² per μm³ and ε is −1.3 + 6.9i for the polarisation that absorbs most. The sphere's plasmon needs ε₁ near −3.5 and a small ε₂.", "From 5.47 eV to 5.67 eV, ε₁ is negative for one polarisation and positive for another, and that is the widest of several such stretches. But to count as hyperbolic it has to be larger in size than ε₂ in both, and no such range is 0.05 eV wide. Within that stretch it comes nearest at 5.50 eV, where ε is 0.20 + 8.4i across c and −0.25 + 9.5i along c.", "The remaining notes are on the crystal's structure and ground state.", "The magnetic order is undecided, since the lowest states are too close to rank with confidence. DFT often gives a metal weak moments that the real one lacks, so this one's may not be real."]}, "run_times": {"this_property": ["r²SCAN single point with independent-particle optics (12 atoms, 784 k-points, 196-point k-mesh for the optics, 190 bands, k·p interpolation between the k-points, spin-polarised): 75 s on 16 vCPUs (AMD EPYC)."]}}